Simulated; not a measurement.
{"formula": "SrSn2Se4", "space_group": "Fdd2", "property": "relaxed structure and ground state", "method": {"name": "PBEsol", "program": "VASP 6.6.1", "in_general": "The crystal is relaxed with density functional theory in VASP, a plane-wave PAW code, using PBEsol, a GGA functional, with spin. DFT starts from a learned potential's guess (PET-MAD or PET-OMat) where that lies near the starting structure, and from the starting structure too where the guess goes far. A few collinear magnetic orders are tried wherever a moment survives, and the relaxation keeps the starting symmetry unless such an order lowers it. All this is at 0 K, for perfectly ordered crystals, without zero-point energy, spin–orbit coupling, a Hubbard U or long-range dispersion forces. VASP gives the energies, forces and stresses, and our own optimiser moves the atoms and the cell, with the stress corrected for the finite cutoff."}, "structure": {"cell": {"a": 20.851, "b": 21.068, "c": 14.761}, "sites": [["Sr", "8a", 0, 0, 0], ["Sr", "8a", 0, 0, 0.4786], ["Sr", "16b", 0.0027, 0.2464, 0.9896], ["Sn", "16b", 0.0584, 0.1266, 0.1955], ["Sn", "16b", 0.087, 0.3793, 0.2663], ["Sn", "16b", 0.1075, 0.3728, 0.7703], ["Sn", "16b", 0.1118, 0.1241, 0.7503], ["Se", "16b", 0.0395, 0.3741, 0.5907], ["Se", "16b", 0.0243, 0.1215, 0.8708], ["Se", "16b", 0.0144, 0.1278, 0.3562], ["Se", "16b", 0.0282, 0.3757, 0.0765], ["Se", "16b", 0.1095, 0.2239, 0.6511], ["Se", "16b", 0.109, 0.0251, 0.6494], ["Se", "16b", 0.1182, 0.2248, 0.1411], ["Se", "16b", 0.1188, 0.0292, 0.1388]], "relaxed_in": "PBEsol", "starting_structure": "a measured one from the Crystallography Open Database", "before_relaxation": {"space_group": "Fdd2", "cell": {"a": 21.892, "b": 21.893, "c": 13.547}, "sites": [["Sr", "8a", 0, 0, 0], ["Sr", "8a", 0, 0, 0.4948], ["Sr", "16b", 0.0018, 0.2473, 0.9958], ["Sn", "16b", 0.0683, 0.1254, 0.2067], ["Sn", "16b", 0.0741, 0.3748, 0.2785], ["Sn", "16b", 0.1127, 0.3761, 0.7489], ["Sn", "16b", 0.114, 0.1246, 0.7488], ["Se", "16b", 0.0317, 0.3755, 0.6107], ["Se", "16b", 0.0337, 0.1231, 0.8794], ["Se", "16b", 0.0359, 0.127, 0.3844], ["Se", "16b", 0.0369, 0.3743, 0.0979], ["Se", "16b", 0.1205, 0.2153, 0.6332], ["Se", "16b", 0.121, 0.0355, 0.6299], ["Se", "16b", 0.1222, 0.2156, 0.1301], ["Se", "16b", 0.1227, 0.034, 0.1329]]}}, "values": {"volume_Å3_per_atom": 28.95, "density_g_per_cm3": 5.25, "formation_energy_eV_per_atom": -0.818, "band_gap_eV": 1.07, "least_direct_gap_eV": 1.11, "magnetic_order": "none"}, "measured": ["The calculation began from the structure of COD 4000406 (Assoud et al., Chemistry of Materials, 2004, doi:10.1021/cm0499242)."], "notes_on_the_results": {"notes": ["Relaxed SrSn₂Se₄: space group Fdd2, 56 atoms in the primitive cell, 28.95 Å³ per atom, 5.25 g/cm³", "Neighbours: Sr1 and Sr3 have 8 Se at 3.06 to 3.40 Å [distorted SrSe₈ triangular dodecahedron]. Sr2 has 8 Se at 3.05 to 3.44 Å. Sn1 and Sn4 have 4 Se at 2.54 to 2.56 Å [SnSe₄ tetrahedron, angles 101 to 119°]. Sn2 and Sn3 have 4 Se at 2.79 to 3.06 Å [SnSe₄, with angles of 85 to 137°; more Se from 3.55 Å]. Se1, Se4, Se5, Se7 and Se8 have 2 Sn (1 at 2.54 to 2.56 and 1 at 2.88 to 3.06 Å) and 2 Sr at 3.05 to 3.40 Å. Se2 and Se3 have 2 Sn at 2.54 to 2.84 Å (85 to 102° apart) and 2 Sr at 3.20 to 3.32 Å. Se6 has 2 Sn at 2.56 and 2.89 Å (78° apart) and 2 Sr at 3.23 and 3.44 Å. The shortest Sn–Sn distance is 3.43 Å and Sr–Sn 3.90 Å.", "DFT ends in this structure both from the starting structure and from a learned potential's guess.", "Formation energy: −0.818 eV per atom, from fcc Sr (space group Fm-3m), white Sn (space group I4_1/amd; PBEsol puts this form 30 meV per atom lower than grey Sn) and trigonal Se (space group P3_121).", "Magnetism: no moments survive from a start with parallel spins.", "Band gap (PBEsol): 1.07 eV, indirect, from a point near k = (0.36, 0, 0.32) to a point near k = (0, 0, 0.4). At their nearest, the two edges' k-points lie 0.11 Å⁻¹ apart. The least direct gap is 1.11 eV, at a point near k = (0.21, 0, 0.37). Here k is in the reciprocal axes of the conventional cell."]}, "run_times": {"this_calculation": ["The learned potential PET-MAD, first guess at the structure, which DFT may not use (56 atoms): 29 s on 4 vCPUs (AMD EPYC).", "VASP, PBEsol single point, 3 runs (56 atoms): from 12 min to 14 min (both of those: 4 k-points, spin-polarised, light settings) on 32 vCPUs, summing to 40 min.", "The learned potential PET-OMat, finite-difference Hessian to precondition DFT's relaxation, 3 runs (56 atoms): 16 to 19 s each on 4 vCPUs, summing to 54 s.", "VASP, PBEsol relaxation, 2 runs (56 atoms, 4 k-points): 26 min (4 steps) and 48 min (8 steps) on 32 vCPUs (AMD EPYC).", "VASP, PBEsol relaxation, unconverged (56 atoms, 4 k-points, 26 steps): 2.7 h on 32 vCPUs (AMD EPYC).", "VASP, PBEsol single point with band energies (56 atoms, 2×2×2 k-mesh, bands at 105 k-points): 3.1 h on 32 vCPUs (AMD EPYC).", "Together these used 247 vCPU-hours."]}}